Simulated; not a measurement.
{"formula": "K2CuNbS4", "space_group": "Fddd", "property": "relaxed structure and ground state", "method": {"name": "vdW-DF-cx", "program": "VASP 6.6.1", "in_general": "The crystal is relaxed with density functional theory in VASP, a plane-wave PAW code, using vdW-DF-cx, a nonlocal van der Waals functional, with spin. DFT starts from a learned potential's guess (PET-MAD or PET-OMat) where that lies near the starting structure, and from the starting structure too where the guess goes far. A few collinear magnetic orders are tried wherever a moment survives, and the relaxation keeps the starting symmetry unless such an order lowers it. All this is at 0 K, for perfectly ordered crystals, without zero-point energy, spin–orbit coupling or a Hubbard U. VASP gives the energies, forces and stresses, and our own optimiser moves the atoms and the cell, with the stress corrected for the finite cutoff."}, "values": {"volume_Å3_per_atom": 25.53, "density_g_per_cm3": 2.95, "formation_energy_eV_per_atom": -1.09, "band_gap_eV": 1.98, "least_direct_gap_eV": 2.2, "magnetic_order": "none"}, "structure": {"origin_choice": 2, "cell": {"a": 5.518, "b": 12.944, "c": 22.873}, "sites": [["K", "16g", 0.125, 0.125, 0.4459], ["Cu", "8a", 0.125, 0.125, 0.125], ["Nb", "8b", 0.125, 0.125, 0.625], ["S", "32h", 0.1196, 0.2728, 0.9315]], "relaxed_in": "vdW-DF-cx", "starting_structure": "a measured one from the Crystallography Open Database", "before_relaxation": {"space_group": "Fddd", "origin_choice": 2, "cell": {"a": 5.585, "b": 13.132, "c": 23.126}, "sites": [["K", "16g", 0.125, 0.125, 0.4465], ["Cu", "8a", 0.125, 0.125, 0.125], ["Nb", "8b", 0.125, 0.125, 0.625], ["S", "32h", 0.1139, 0.274, 0.931]]}}, "measured": ["Measured at an unlisted temperature: a = 5.585 Å, b = 13.132 Å and c = 23.126 Å (Zeitschrift für Kristallographie 211, 931, 1996; COD 8103944). The relaxed volume is 3.7% smaller. In the measured cell, the relaxed fractional coordinates put every atom within 0.04 Å of its measured place."], "notes_on_the_results": {"notes": ["Relaxed K₂CuNbS₄: space group Fddd, 16 atoms in the primitive cell, 25.53 Å³ per atom, 2.95 g/cm³", "Neighbours: K has 8 S at 3.35 to 3.49 Å. Cu has 4 S at 2.32 Å and 2 Nb at 2.76 Å [CuS₄ tetrahedron, angles 105 to 112°]. Nb has 4 S at 2.29 Å and 2 Cu at 2.76 Å [NbS₄ tetrahedron]. S has 1 Nb at 2.29 Å, 1 Cu at 2.32 Å (Nb–S–Cu 73°) and 4 K at 3.35 to 3.49 Å. The shortest K–Cu distance is 3.87 Å and K–Nb 3.87 Å.", "Formation energy: −1.090 eV per atom, from bcc K (space group Im-3m), fcc Cu (space group Fm-3m), bcc Nb (space group Im-3m) and orthorhombic S₈ (space group Fddd).", "Magnetism: no moments survive from a start with parallel spins.", "Band gap (vdW-DF-cx): 1.98 eV, indirect, from a point near k = (0.47, 0, 0) to a point near k = (0, 0, 0.67). The least direct gap is 2.20 eV, at a point near k = (0.47, 0, 0). Here k is in the reciprocal axes of the conventional cell."]}, "run_times": {"this_calculation": ["VASP, vdW-DF-cx single point, 2 runs (16 atoms): 90 s (15 k-points, spin-polarised, light settings) and 2.5 min (81 k-points) on 32 vCPUs (AMD EPYC).", "The learned potential PET-OMat, finite-difference Hessian to precondition DFT's relaxation (16 atoms): 9 s on 4 vCPUs (AMD EPYC).", "VASP, vdW-DF-cx relaxation (16 atoms, 15 k-points, 4 steps): 3.2 min on 32 vCPUs (AMD EPYC).", "VASP, vdW-DF-cx single point with band energies (16 atoms, 20 k-points, bands at 92 k-points): 3.0 min on 32 vCPUs (AMD EPYC).", "Together these used 5.5 vCPU-hours."]}}